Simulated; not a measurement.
{"subject": "A step of wet etching: the Si–C bond of SiF₃–CH₃, attacked in water by H₃O⁺ (hydrolysis), with 2 further water molecules", "context": "The cluster is a free molecule that stands for one site of a low-k organosilicate, with no lattice to hold it. The etchant is met in acid baths. Clusters and etchants are crossed systematically, so this needn't be a workable etch, and one step's rate isn't a film's etch rate.", "cluster_smiles": "F[Si:1](F)(F)[CH3:2]", "etchant_smiles": "[OH3+:3]", "numbered_atoms": "1 is the centre, 2 leaves it, and 3 or an atom like it attacks. Protons on N, O, S and halogens are free to move, so the names are of the starting forms.", "total_charge": 1, "method": {"search": "A learned potential (OrbMol-v2), with a correction for the solvent that we fitted to DFT, searched at random for the complexes, intermediates and saddles, with protons passing directly or by way of the other molecules. It kept only paths on which the named etchant breaks the named bond, though a water may bind the centre too, and which leave the cluster's other bonds whole. So an attack by another of the molecules, on another bond or on a capping group may be faster. Most of that search ran on a quicker network that we taught to copy the potential, which then refined the lowest. All structures are closed shells, so no path by way of radicals, or of the solid's own electrons and holes, was searched.", "structures_and_vibrations": "B3LYP-D4 in PySCF, in a C-PCM continuum of water with SMD's radii (but at least 2 Å for metals), then converged the lowest candidates, followed each saddle downhill to both its ends by relaxations in short steps, and gave the vibrations, by differences of its forces. Its basis is def2-SVP on H to F, and def2-TZVP on heavier atoms without the main groups' f functions, with diffuse functions on N, chalcogens and halogens. Every structure, vibration and energy here is from DFT or beyond. ", "energies": "Final energies are single points by PySCF, in the def2-TZVPD basis with density fitting, in SMD's continuum of water at 25 °C, with SMD18's radii for Br and I and at least 2 Å for each metal. Elements past Kr have def2's scalar-relativistic core potentials, and there is no other relativity, no spin–orbit coupling and no counterpoise correction. The second continuum is C-PCM, with 1.2 times the van der Waals radii (1.32 Å for H, and at least 2.4 Å for metals) and no surface tensions. The values in a vacuum are on the same structures. There most ions with two or more negative charges don't bind their last electrons, which only the basis holds in. CCSD(T) is a composite estimate of its basis limit in a vacuum, with ωB97M-V's solvation energy added: Hartree–Fock in quadruple zeta, MP2's correlation extrapolated from triple and quadruple zeta (both by PySCF), and Psi4's DLPNO-CCSD(T) less its local MP2 in triple zeta, with its normal cut-offs, but for a tight one on pairs and looser ones on triples. The bases are jun-cc-pV(n+d)Z for H, B to F and Al to Cl, cc-pwCVnZ for the d block, and aug-cc-pwCVnZ less its highest diffuse shell for the heavier p block, with core potentials from Cu on. The d block's outer cores and the heavier p block's d shells are correlated, and other cores are frozen. On 14 small reactions of ours, the local approximation was 0.014 eV (0.6% of their mean size) from canonical CCSD(T) on average, and at most 0.04 eV (3%), and bound every complex a little too weakly.", "charges_and_bond_orders": "Charges, Wiberg's bond orders (both in intrinsic atomic orbitals) and frontier levels are ωB97M-V's in SMD. Atoms are numbered by their lines in that point's own structure, and angles are in degrees.", "free_energies": "A free energy adds to each method's energy the zero-point and thermal terms of a rigid rotor and harmonic oscillator, with Grimme's free-rotor entropy for soft modes, at 1 mol/L. Each state is the lowest arrangement that was found for it, with no symmetry number or entropy of conformers, so values are for one bond. Changes of conformer and of hydrogen bonds, the moves of protons away from an intermediate's centre or within the reactants' and products' complexes, and a metal's uptake of water are all taken to be fast.", "barriers_and_rates": "The barrier is the largest rise in free energy along the path, from the separate reactants, their complex, or any intermediate that is reached before that rise's top. B3LYP-D4, with estimated thermal terms, judges which minima off the path are so reached. But where such a minimum seemed deep enough to raise the barrier, and its way in lay within about 30 kJ/mol of that top, ωB97M-V at 25 °C settles it for all methods. Every method's barrier is along the path that is lowest by ωB97M-V, which needn't be its own lowest. Rates are Eyring's, with no tunnelling or recrossing. The continuum is that of pure water at 25 °C at every temperature, which is a rough stand-in for a hot or concentrated bath, and its own entropy is counted in the energy. Bringing molecules together costs a gas's entropy here, so a barrier from the separate reactants probably grows too fast with temperature, by roughly 15 kJ/mol in 100 K, and these rates give no reliable activation energy."}, "known_errors": "These calculations missed their check against measurements, in every method. On 31 measured rates of molecules in water, ωB97M-V's barriers are 13 kJ/mol (17%) off on average, which is over a hundredfold in rate. It orders 49 of 53 clearly different pairs of molecules' rates rightly, but its differences are about as far off as the measured ones are large. Against 19 etch rates of Si, Ge and their compounds, each taken as one site's barrier, it's 27 kJ/mol (30%) off, and orders only 16 of 21 clear pairs rightly, so it doesn't predict selectivities. Its 22 activation energies are 30 kJ/mol (51%) too low on average. No molecule tested an oxidation, fluoride's attack on Si, or any bond of Si or Ge but Si–O, and nothing tested HfO₂, ZrO₂, a low-k film or any III–V compound but AlN. H₃O⁺ has to stay beside the bond, and one of its own few waters attacks, so its barrier is probably higher than in a bath. Water's own path also runs in such a bath, so a barrier above water's doesn't mean that this etchant slows the step. In our own tests, three new searches in place of the one, with an earlier and less thorough way of following them up, moved 102 barriers by 4 kJ/mol (6%) on average, 13 of them by over 10, and by at most 26. Converging and vibrating the structures again in a triple-zeta basis on every atom moved 21 smaller cases' barriers by 1.2 kJ/mol (1.4%) on average, and by at most 4. The forces leave out the grid's response. Adding it, on a finer grid, moved 34 structures' free energies by 0.3 kJ/mol on average (0.4% of a typical barrier), and by at most 3.", "separate_reactants": {"about": "The zero of every level is the cluster alone at 1 mol/L, and the etchant together with its waters at 1 mol/L, each in the continuum.", "cluster": {"centre": "Si2", "centre's_charge": 2.04, "centre's_neighbours": [{"atoms": "Si2–C1", "group": "CH₃, which leaves", "length_ang": 1.815, "bond_order": 0.85, "charge": -0.97}, {"atoms": "Si2–F3", "group": "F", "length_ang": 1.599, "bond_order": 0.65, "charge": -0.57, "hydrogen_bonds_accepted": 0, "angle_from_the_leaving_atom": 113}, {"atoms": "Si2–F4", "group": "F", "length_ang": 1.599, "bond_order": 0.65, "charge": -0.57, "hydrogen_bonds_accepted": 0, "angle_from_the_leaving_atom": 113}, {"atoms": "Si2–F5", "group": "F", "length_ang": 1.599, "bond_order": 0.65, "charge": -0.57, "hydrogen_bonds_accepted": 0, "angle_from_the_leaving_atom": 113}], "highest_filled_eV": -12.514, "lowest_empty_eV": 0.85}, "etchant_with_its_waters": {"molecules": "H₃O⁺ + 2 H₂O", "highest_filled_eV": -12.399}}, "mechanism": "associative: the centre takes a new group, and the bond breaks afterwards", "lowest_path_found": [{"point": "the reactants' complex", "molecules": "SiCH₃F₃ + H₃O⁺ + 2 H₂O", "free_energy_at_25_C_kJ_per_mol": {"ωB97M-V": 37.1, "PBE0-D3(BJ)": 34.4, "r²SCAN-D4": 35.3, "LC-ωPBE-D3(BJ)": 37.8, "CCSD(T)": 38.2, "ωB97M-V in C-PCM": 44.2}, "energy_without_thermal_terms_by_ωB97M-V_kJ_per_mol": -12.8, "centre": "Si2", "centre's_charge": 2.03, "centre's_neighbours": [{"atoms": "Si2–C5", "group": "CH₃, which leaves", "length_ang": 1.813, "bond_order": 0.86, "charge": -0.96}, {"atoms": "Si2–F1", "group": "F", "length_ang": 1.596, "bond_order": 0.66, "charge": -0.57, "hydrogen_bonds_accepted": 0, "angle_from_the_leaving_atom": 114}, {"atoms": "Si2–F3", "group": "F", "length_ang": 1.603, "bond_order": 0.65, "charge": -0.56, "hydrogen_bonds_accepted": 1, "angle_from_the_leaving_atom": 113}, {"atoms": "Si2–F4", "group": "F", "length_ang": 1.603, "bond_order": 0.64, "charge": -0.56, "hydrogen_bonds_accepted": 1, "angle_from_the_leaving_atom": 113}]}, {"point": "saddle 1", "what": "Between the two ends of its descents, Si2–O7 forms.", "unstable_mode_per_cm": "112i", "that_mode_mostly_changes": ["Si2–O7"], "free_energy_at_25_C_kJ_per_mol": {"ωB97M-V": 60.3, "PBE0-D3(BJ)": 65.3, "r²SCAN-D4": 61.1, "LC-ωPBE-D3(BJ)": 65.9, "CCSD(T)": 65.3, "ωB97M-V in C-PCM": 68.1}, "energy_without_thermal_terms_by_ωB97M-V_kJ_per_mol": 9.4, "note": "By ωB97M-V, with the thermal terms, it lies under a neighbouring minimum, and so is no barrier from that side.", "centre": "Si2", "centre's_charge": 1.96, "centre's_neighbours": [{"atoms": "Si2–C5", "group": "CH₃, which leaves", "length_ang": 1.833, "bond_order": 0.85, "charge": -0.94}, {"atoms": "Si2–F1", "group": "F", "length_ang": 1.618, "bond_order": 0.63, "charge": -0.57, "hydrogen_bonds_accepted": 1, "angle_from_the_leaving_atom": 121}, {"atoms": "Si2–F3", "group": "F", "length_ang": 1.609, "bond_order": 0.64, "charge": -0.58, "hydrogen_bonds_accepted": 0, "angle_from_the_leaving_atom": 123}, {"atoms": "Si2–F4", "group": "F", "length_ang": 1.665, "bond_order": 0.55, "charge": -0.58, "hydrogen_bonds_accepted": 1, "angle_from_the_leaving_atom": 102}, {"atoms": "Si2–O7", "group": "OH₂", "length_ang": 2.23, "bond_order": 0.23, "charge": -0.71, "hydrogen_bonds_accepted": 0, "angle_from_the_leaving_atom": 84}]}, {"point": "intermediate 1", "what": "an adduct", "molecules": "SiCH₅OF₃ + H₃O⁺ + H₂O", "free_energy_at_25_C_kJ_per_mol": {"ωB97M-V": 65.7, "PBE0-D3(BJ)": 70.6, "r²SCAN-D4": 68.1, "LC-ωPBE-D3(BJ)": 70.7, "CCSD(T)": 71.0, "ωB97M-V in C-PCM": 78.1}, "energy_without_thermal_terms_by_ωB97M-V_kJ_per_mol": 7.6, "centre": "Si2", "centre's_charge": 1.96, "centre's_neighbours": [{"atoms": "Si2–C5", "group": "CH₃, which leaves", "length_ang": 1.84, "bond_order": 0.83, "charge": -0.94}, {"atoms": "Si2–F1", "group": "F", "length_ang": 1.64, "bond_order": 0.59, "charge": -0.56, "hydrogen_bonds_accepted": 1, "angle_from_the_leaving_atom": 120}, {"atoms": "Si2–F3", "group": "F", "length_ang": 1.617, "bond_order": 0.63, "charge": -0.58, "hydrogen_bonds_accepted": 0, "angle_from_the_leaving_atom": 124}, {"atoms": "Si2–F4", "group": "F", "length_ang": 1.651, "bond_order": 0.58, "charge": -0.62, "hydrogen_bonds_accepted": 0, "angle_from_the_leaving_atom": 101}, {"atoms": "Si2–O7", "group": "OH₂", "length_ang": 2.118, "bond_order": 0.28, "charge": -0.71, "hydrogen_bonds_accepted": 0, "angle_from_the_leaving_atom": 85}]}, {"point": "saddle 2", "what": "Between the two ends of its descents, Si2–O8 forms, Si2–C5 breaks, H16 moves from O6 to O7 and H18 moves from O8 to C5.", "unstable_mode_per_cm": "1170i", "that_mode_mostly_changes": ["O8–H18", "C5–H18"], "free_energy_at_25_C_kJ_per_mol": {"ωB97M-V": 186.5, "PBE0-D3(BJ)": 181.2, "r²SCAN-D4": 167.8, "LC-ωPBE-D3(BJ)": 182.4, "CCSD(T)": 198.8, "ωB97M-V in C-PCM": 198.3}, "energy_without_thermal_terms_by_ωB97M-V_kJ_per_mol": 142.0, "centre": "Si2", "centre's_charge": 2.0, "centre's_neighbours": [{"atoms": "Si2–C5", "group": "CH₄, which leaves", "length_ang": 2.007, "bond_order": 0.48, "charge": -0.9}, {"atoms": "Si2–F1", "group": "F", "length_ang": 1.669, "bond_order": 0.54, "charge": -0.63, "hydrogen_bonds_accepted": 0, "angle_from_the_leaving_atom": 87}, {"atoms": "Si2–F3", "group": "F", "length_ang": 1.664, "bond_order": 0.54, "charge": -0.63, "hydrogen_bonds_accepted": 0, "angle_from_the_leaving_atom": 87}, {"atoms": "Si2–F4", "group": "F", "length_ang": 1.626, "bond_order": 0.62, "charge": -0.59, "hydrogen_bonds_accepted": 0, "angle_from_the_leaving_atom": 114}, {"atoms": "Si2–O6", "group": "OH", "length_ang": 1.692, "bond_order": 0.64, "charge": -0.79, "hydrogen_bonds_accepted": 1, "angle_from_the_leaving_atom": 132}, {"atoms": "Si2–O8", "group": "OH₂", "length_ang": 3.051, "bond_order": 0, "charge": -0.64, "hydrogen_bonds_accepted": 1, "angle_from_the_leaving_atom": 58}], "other_changing_bonds": [{"atoms": "C5–H18", "length_ang": 1.331, "bond_order": 0.45}, {"atoms": "O6–H16", "length_ang": 1.32, "bond_order": 0.31}, {"atoms": "O7–H16", "length_ang": 1.113, "bond_order": 0.51}, {"atoms": "O8–H18", "length_ang": 1.318, "bond_order": 0.32}], "other_imaginary_modes_counted_as_real_per_cm": ["25i"]}, {"point": "the products' complex", "molecules": "SiHOF₃ + CH₄ + H₃O⁺ + H₂O", "energy_without_thermal_terms_by_ωB97M-V_kJ_per_mol": -68.8, "centre": "Si2", "centre's_charge": 2.14, "centre's_neighbours": [{"atoms": "Si2–C5", "group": "CH₄, which leaves", "length_ang": 3.86, "bond_order": 0, "charge": -0.67}, {"atoms": "Si2–F1", "group": "F", "length_ang": 1.586, "bond_order": 0.66, "charge": -0.57, "hydrogen_bonds_accepted": 0}, {"atoms": "Si2–F3", "group": "F", "length_ang": 1.595, "bond_order": 0.64, "charge": -0.56, "hydrogen_bonds_accepted": 1}, {"atoms": "Si2–F4", "group": "F", "length_ang": 1.585, "bond_order": 0.66, "charge": -0.57, "hydrogen_bonds_accepted": 0}, {"atoms": "Si2–O7", "group": "OH", "length_ang": 1.585, "bond_order": 0.85, "charge": -0.92, "hydrogen_bonds_accepted": 0}]}], "barrier": {"range_over_the_methods_kJ_per_mol": 31.0, "that_range_as_percent_of_ωB97M-V's_barrier": 17, "by_ωB97M-V_it_runs": "from the separate reactants to saddle 2", "its_parts_by_ωB97M-V_kJ_per_mol": {"energy_in_a_vacuum": 180.2, "the_continuum": -38.2, "zero_point_energy": -4.7, "thermal_enthalpy": -1.6, "minus_T_times_entropy": 50.7}, "the_same_rise_by_the_structures'_B3LYP-D4_kJ_per_mol": 194.0}, "rates": [{"celsius": 25, "barrier_by_ωB97M-V_kJ_per_mol": 186.5, "log10_of_the_rate_per_second_with_1_mol_per_L_of_etchant": {"ωB97M-V": -19.9, "PBE0-D3(BJ)": -19.0, "r²SCAN-D4": -16.6, "LC-ωPBE-D3(BJ)": -19.2, "ωB97M-V in C-PCM": -21.9}, "log10_of_the_dilute_rate_constant_from_the_separate_reactants_by_ωB97M-V_L_per_mol_s": -19.9}, {"celsius": 80, "barrier_by_ωB97M-V_kJ_per_mol": 196.1, "log10_of_the_rate_per_second_with_1_mol_per_L_of_etchant": {"ωB97M-V": -16.1, "PBE0-D3(BJ)": -15.4, "r²SCAN-D4": -13.4, "LC-ωPBE-D3(BJ)": -15.5, "CCSD(T)": -18.0, "ωB97M-V in C-PCM": -17.9}}, {"celsius": 160, "barrier_by_ωB97M-V_kJ_per_mol": 210.1, "log10_of_the_rate_per_second_with_1_mol_per_L_of_etchant": {"ωB97M-V": -12.4, "PBE0-D3(BJ)": -11.8, "r²SCAN-D4": -10.1, "LC-ωPBE-D3(BJ)": -11.9, "CCSD(T)": -13.9, "ωB97M-V in C-PCM": -13.8}}], "net_reaction": {"about": "That bond's reaction with the neutral reagent, between separate molecules in the continuum with no explicit water, each at 1 mol/L but for water, which is pure. Against eight measured equilibria, ωB97M-V's net reactions are 28 kJ/mol (109%) too favourable for the four in which HF replaces a borate's OH, and 6 (47%) off on average for the rest.", "smiles": "C[Si](F)(F)F + O >> C + O[Si](F)(F)F", "free_energy_at_25_C_kJ_per_mol": {"ωB97M-V": -81.3, "PBE0-D3(BJ)": -76.2, "r²SCAN-D4": -86.6, "LC-ωPBE-D3(BJ)": -76.2, "CCSD(T)": -84.9, "ωB97M-V in C-PCM": -90.8}, "energy_without_thermal_terms_by_ωB97M-V_kJ_per_mol": -70.7}, "other_saddles_or_held_points": {"about": "These are the structures' own B3LYP-D4 energies, with no thermal terms, above the reactants' complex. None is on the paths above.", "list": [{"between": ["the reactants' complex", "an adduct"], "is_a_saddle": true, "energy_kJ_per_mol": 75.9, "changing_bonds_ang": ["Si–O 1.88", "O–H 1.64", "O–H 1.09", "O–H 1.38"]}, {"between": ["the products' complex", "an adduct"], "is_a_saddle": true, "energy_kJ_per_mol": 164.0, "changing_bonds_ang": ["Si–C 2.00", "C–H 1.35", "O–H 1.30"]}, {"between": ["the reactants' complex", "the products' complex"], "is_a_saddle": true, "energy_kJ_per_mol": 167.1, "changing_bonds_ang": ["Si–C 2.01", "Si–O 3.08", "Si–O 1.84", "C–H 1.26", "O–H 1.43", "O–H 1.03", "O–H 1.52"]}]}, "starts_in_the_search": 8474, "series": ["Si–CH₃, with OH or F on the centre, in which what changes is the number of F groups on the centre", "SiF₃ bound to an organic group, in which what changes is the group that leaves", "SiF₃ bound to a bridging C, in which what changes is the group that leaves", "SiF₃–CH₃ with each etchant"], "structures_ang": {"the separate cluster": ["C -0.373 -0.771 -0.523", "Si 0.302 0.623 0.422", "F 0.434 0.323 1.987", "F 1.766 1.061 -0.048", "F -0.587 1.948 0.321", "H 0.281 -1.651 -0.417", "H -0.444 -0.506 -1.590", "H -1.378 -1.027 -0.152"], "the reactants' complex": ["F -2.433 -1.271 2.276", "Si -1.337 -0.835 1.201", "F -0.468 0.299 1.928", "F -2.156 -0.058 0.063", "C -0.342 -2.208 0.560", "O 2.223 0.827 0.817", "O 1.264 0.715 -1.513", "O -0.892 2.020 -1.568", "H -0.993 -2.949 0.069", "H 0.388 -1.832 -0.174", "H 0.201 -2.698 1.384", "H 1.089 -0.220 -1.723", "H -1.605 1.487 -1.175", "H 1.499 0.862 1.466", "H 0.358 1.235 -1.552", "H 1.655 0.765 -0.545", "H -1.188 2.224 -2.471", "H 2.738 1.639 0.959"], "saddle 1": ["F 0.832 0.366 -0.387", "Si -0.226 -0.854 -0.481", "F -1.551 -0.424 -1.285", "F -0.879 -0.620 1.032", "C 0.346 -2.593 -0.379", "O 0.461 2.918 0.933", "O 0.520 -0.969 -2.579", "O -1.138 1.703 2.335", "H -0.287 -3.226 -1.020", "H 1.384 -2.685 -0.733", "H 0.283 -2.958 0.656", "H 0.837 2.230 0.352", "H -1.158 0.796 1.938", "H 1.209 3.272 1.445", "H 0.353 -0.178 -3.120", "H 1.471 -1.148 -2.676", "H -2.032 2.082 2.240", "H -0.425 2.288 1.729"], "intermediate 1": ["F 1.410 1.073 -0.420", "Si 0.994 1.056 1.166", "F 2.196 0.518 2.104", "F 1.354 2.650 1.395", "C -0.782 1.017 1.645", "O -1.068 -1.692 -1.120", "O 0.776 -1.029 0.858", "O 0.147 -0.025 -2.524", "H -1.175 2.035 1.773", "H -0.893 0.472 2.596", "H -1.382 0.490 0.888", "H -1.995 -1.475 -0.919", "H -0.431 -0.734 -1.993", "H -1.074 -2.596 -1.479", "H 1.593 -1.515 0.656", "H 0.107 -1.328 0.198", "H 0.669 0.476 -1.849", "H -0.448 0.606 -2.974"], "saddle 2": ["F -0.386 -2.266 0.115", "Si 0.274 -0.863 0.732", "F 0.778 0.624 1.283", "F 1.081 -1.661 1.897", "C -1.585 -0.328 1.267", "O 1.160 -0.616 -0.687", "O 2.648 1.210 -1.295", "O -1.604 0.570 -1.200", "H -1.214 -0.856 2.173", "H -2.477 -0.910 0.995", "H -1.821 0.679 1.634", "H 1.105 -1.294 -1.380", "H 2.173 2.062 -1.254", "H -1.533 1.541 -1.166", "H 3.384 1.266 -0.656", "H 1.961 0.387 -0.996", "H -2.519 0.376 -1.473", "H -1.423 0.078 0.010"], "the products' complex": ["F 2.297 1.849 0.209", "Si 0.799 2.246 -0.129", "F 0.443 1.512 -1.500", "F 0.817 3.803 -0.426", "C 1.464 -1.540 0.222", "O -1.609 -0.377 1.028", "O -0.230 1.929 1.033", "O -1.596 -0.680 -1.450", "H 0.793 -2.409 0.285", "H 1.279 -1.008 -0.721", "H 2.510 -1.877 0.253", "H -0.928 -0.051 -1.793", "H 1.271 -0.869 1.071", "H -2.507 -0.330 1.403", "H -1.153 -1.096 1.502", "H -0.738 1.076 1.102", "H -1.612 -0.599 -0.391", "H -1.300 -1.579 -1.696"]}, "run_times": ["search by a learned potential (OrbMol-v2) plus a model of solvation, 2 runs (10 to 18 atoms): 163 to 1,017 s each on 16 vCPUs (AMD EPYC).", "convergence of saddles, with the descents to their ends, by B3LYP-D4 in C-PCM water, in PySCF, 5 runs (18 atoms): 535 to 1,224 s each on 4 vCPUs (AMD EPYC).", "relaxation of the lowest candidates by B3LYP-D4 in C-PCM water, in PySCF, 8 runs (3 to 18 atoms): 16 to 521 s each on 4 vCPUs (AMD EPYC, Intel Xeon).", "vibrations by B3LYP-D4 in C-PCM water, in PySCF, 5 runs (18 atoms): 191 to 403 s each on 16 vCPUs (AMD EPYC, Intel Xeon).", "def2-TZVPD single points in PySCF, in four functionals in SMD water, and in ωB97M-V also in C-PCM and a vacuum, 12 runs (3 to 18 atoms): 18 to 323 s each on 4 vCPUs (AMD EPYC, Intel Xeon).", "search by a learned potential (OrbMol-v2) plus a model of solvation, 4 runs (3 to 8 atoms): 10 to 93 s each on 4 vCPUs (AMD EPYC).", "vibrations by B3LYP-D4 in C-PCM water, in PySCF, 5 runs (3 to 10 atoms): 7 to 80 s each on 4 vCPUs (AMD EPYC)."]}